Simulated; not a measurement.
{"formula": "Ba3Sn2P4", "space_group": "P2_1/c", "property": "point defect", "of": {"defect": "C on P's site", "site": ["P", "4e", 0.4688, 0.072, 0.2811]}, "method": {"name": "HSE06 supercell at one k-point, with the atoms held where r²SCAN+rVV10 left them after a search in PBEsol, and corrected for its size", "program": "VASP 6.6.1, with our DFT code for the band gap and the permittivities, and pydefect 0.10.1 for the correction"}, "notes": ["Charges from +3 to −1 were calculated, in a supercell of 108 atoms whose images lie 13.1 Å apart. There, at one mean-value k-point, away from Γ, VASP relaxed 20 defect structures with PBEsol, and then, with r²SCAN+rVV10, the best at each charge that the defect held. A relaxation stops, often at its first step in the second functional, once it is predicted to gain under 4 meV more in the first or 8 meV in the second, and that gain is counted. One that runs out of steps may have up to 50 meV left. The size correction (after Kumagai and Oba) uses a static permittivity of 16.8 to 18.2 by axis. Of three sites it is on the one that is lowest at a charge of −1, by 0.18 and 0.88 eV in PBEsol. Its other charges were started only there, and on another site its levels may differ. Of the four sites that P has, only three were calculated.", "VASP then ran HSE06 on four of the defect's structures and on the perfect cell, with the atoms held. Those are the states that were stable in r²SCAN or might become so, and the hybrid hasn't tested any other charge. The valence-band top is the perfect cell's highest level, moved by r²SCAN's step from its k-point to the true top, and the gap of 1.3 eV is HSE06's by our DFT code. These values leave out spin–orbit coupling, which hardly changes the ground state's gap."], "caution": "Some of these results are doubtful; see the notes after them.", "values": {"host_band_gap_eV": 1.34, "stable_charges": null, "transition_levels": [{"charges": "+3/+2", "above_valence_band_eV": null, "below_conduction_band_eV": null}, {"charges": "+2/-1", "above_valence_band_eV": null, "below_conduction_band_eV": null}]}, "structure": {"cell": {"a": 7.906, "b": 19.331, "c": 7.878, "beta": 112.82}, "sites": [["Ba", "4e", 0.1813, 0.1955, 0.0515], ["Ba", "4e", 0.233, 0.0614, 0.5481], ["Ba", "4e", 0.2968, 0.688, 0.9302], ["Sn", "4e", 0.2276, 0.5055, 0.5542], ["Sn", "4e", 0.3542, 0.6203, 0.413], ["P", "4e", 0.0268, 0.5571, 0.7099], ["P", "4e", 0.0694, 0.6793, 0.1989], ["P", "4e", 0.4421, 0.1897, 0.8166], ["P", "4e", 0.4688, 0.072, 0.2811]], "relaxed_in": "r²SCAN+rVV10", "starting_structure": "a measured one from the Crystallography Open Database"}, "ground_state": {"method": "r²SCAN+rVV10", "program": "our DFT code", "energy_above_hull_meV_per_atom": 0, "magnetic_order": "none"}, "notes_on_the_results": {"notes": ["As the Fermi level rises through the gap, the defect's charge seems to go from +3 to +2, then −1. (+3/+2) isn't settled, and came out 0.17 eV above the valence-band top and 1.18 eV below the conduction-band bottom. (+2/−1) isn't settled: at a charge of 0, the search for a trapped hole found only one that has at most a quarter of its orbital on any one atom, and whose depth this method can't give. Such a carrier can still be a small polaron that one atom shares with its neighbours. By r²SCAN or r²SCAN+rVV10, with the self-interaction taken out, most that we examined had over two thirds of their orbital on seven atoms. Whatever that state's energy, the charges +1 and −1 cross 0.26 eV above the valence-band top and 1.08 eV below the conduction-band bottom, so the acceptor level is at least that deep. The charge of +2 may not be stable at all, since the state at a charge of 0 may lie lower.", "Counting from the valence-band top, the study from r²SCAN+rVV10's energies, in the same gap, has (+3/+2) at 0.14 eV; (+2/−1) unsettled at 0.31 eV. Not all of that study's levels are settled.", "At a charge of −1, it has 2 Sn at 2.18 to 2.24 Å, where P had 2 Sn at 2.54 to 2.61 Å. At a charge of +2, with one unpaired electron and 50% of the atoms' spin on one Sn, one P and one C, it has 1 P at 1.62 Å and 1 Sn at 2.13 Å, where P had 2 Sn at 2.54 to 2.61 Å (of which 1 Sn is now 5.39 Å away), and lies 3.5 Å off the site, and one P atom has moved 0.7 Å away from the defect's site. At a charge of +3, it has 1 P at 1.60 Å and 1 Sn at 2.13 Å, where P had 2 Sn at 2.54 to 2.61 Å (of which 1 Sn is now 5.25 Å away), and lies 3.2 Å off the site, and one Sn atom has moved 0.8 Å towards the defect's site.", "At a charge of +1, HSE06 leaves a force of 1.2 eV/Å, net of any in the perfect cell, on an atom of a localised state that misses being stable by 0.08 eV, so that state might gain up to some tenths of an eV by relaxing.", "That near the valence-band top, and at so high a charge, (+3/+2) may not lie in the gap at all, given the error of the correction for the cell's size.", "These further numbers aren't settled. By HSE06's own states, at +3, +2, +1 and −1, (+2/−1) lies 0.30 eV above the valence-band top.", "At a charge of +2 and +3 it has moved so far that it is really an interstitial beside a vacancy. Only the nearest neighbours are listed, so longer bonds may be left out.", "The remaining notes are on the crystal's structure and ground state.", "At its size, the gap in r²SCAN+rVV10 is typically 20 to 40% too narrow, by our tests, and can be under half the real one."], "on_the_method": {"known_error": "Only two deep acceptors' levels were checked, which were 0.06 and 0.13 eV deeper than measured."}}, "run_times": {"this_property": ["Our DFT code, r²SCAN single point (36 atoms, 10 k-points): 37 s on 4 vCPUs (AMD EPYC).", "Our DFT code, r²SCAN single point (36 atoms, 48 k-points): 29 s on 16 vCPUs (AMD EPYC).", "Our DFT code, r²SCAN single point with band energies, 3 runs (36 atoms, 10 k-points): from 17 s (bands at 10 k-points) to 42 s (bands at 43 k-points) on 16 vCPUs (AMD EPYC), summing to 78 s.", "Our DFT code, HSE06 single point with band energies (36 atoms, 6 k-points, bands at 3 k-points): 5.1 min on 32 vCPUs (AMD EPYC).", "Our DFT code, r²SCAN single point with band energies (36 atoms, 20 k-points, bands at 4 k-points): 21 s on 16 vCPUs (AMD EPYC).", "Our DFT code, r²SCAN DFPT Γ-point phonons, permittivity and Born charges with their ground state (36 atoms, 24 k-points, further k-points of its own for the field's response): 8.5 min on 16 vCPUs (AMD EPYC).", "pydefect, finite-size charge corrections, 54 runs: 2 to 6 s each on 4 vCPUs, summing to 3.1 min.", "Its runs, timed or not, include those on the perfect crystal, and the semilocal search for the defect's structures."]}}